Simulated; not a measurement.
{"formula": "CaCl2·6H2O", "space_group": "P321", "property": "electronic permittivity and Born charges", "method": {"name": "HSE06 perturbation theory, with the ions held, on the structure from r²SCAN+rVV10", "program": "dft", "known_error": "In our tests of HSE06 on 19 crystals without moments, the electronic permittivity was typically 2% from the measured one, and at worst 35% too low, but no tested crystal was molecular or hydrogen-bonded."}, "notes": ["The indices and the reflectance, at normal incidence, hold well below the gap and above the vibrations, and the polarisability is by Clausius and Mossotti's relation. A single permittivity is a mean over directions, and the single index and the reflectance follow from the mean electronic permittivity. The principal indices are listed lowest first, and the birefringence is their spread.", "Tensors have x along a and y in the plane of a and b, and a Born tensor is that of the atom at its site's listed position, with a row for each direction of the field. An element's sites are numbered in the structure's order.", "The structure's stability wasn't tested in HSE06.", "The remaining notes are on the crystal's structure and ground state.", "The gap in r²SCAN+rVV10 is typically 20 to 30% too narrow, by our tests."], "structure": {"cell": {"a": 7.796, "c": 3.835}, "sites": [["Ca", "1a", 0, 0, 0], ["O", "3e", 0.3126, 0, 0], ["O", "3f", 0.7867, 0, 0.5], ["H", "6g", 0.0997, 0.4374, 0.8975], ["H", "6g", 0.1137, 0.7674, 0.4731], ["Cl", "2d", "1/3", "2/3", 0.5659]], "relaxed_in": "r²SCAN+rVV10", "starting_structure": "a measured one from the Crystallography Open Database"}, "values": {"electronic_permittivity": 2.38, "refractive_index": 1.54, "principal_refractive_indices": [1.507, 1.56, 1.56], "birefringence": 0.053, "reflectance_below_the_gap": 0.045, "electronic_polarisability_Å3_per_formula_unit": 15.2, "electronic_permittivity_tensor": [[2.43, 0, 0], [0, 2.43, 0], [0, 0, 2.27]], "born_charges_e": [{"site": "Ca", "mean": 2.42, "tensor": [[2.44, 0, 0], [0, 2.44, 0], [0, 0, 2.37]]}, {"site": "O1", "mean": -1.1, "tensor": [[-0.96, 0, 0], [0, -1.28, -0.18], [0, -0.17, -1.07]]}, {"site": "O2", "mean": -1.1, "tensor": [[-1.1, 0, 0], [0, -1.25, -0.01], [0, 0.07, -0.97]]}, {"site": "H1", "mean": 0.55, "tensor": [[0.41, 0.3, -0.13], [0.3, 0.64, -0.25], [-0.12, -0.24, 0.58]]}, {"site": "H2", "mean": 0.56, "tensor": [[0.96, -0.08, 0.05], [-0.1, 0.34, -0.04], [0.11, -0.06, 0.37]]}, {"site": "Cl", "mean": -1.2, "tensor": [[-1.32, 0.03, 0], [-0.03, -1.32, 0], [0, 0, -0.97]]}]}, "measured": ["The measured refractive index is 1.492, for light polarised along c, on crystals grown from solution (McMurdie et al., NBS Monograph 25, Section 12, 1975).", "The measured refractive index is 1.55, for light polarised in the basal plane, on crystals grown from solution (McMurdie et al., NBS Monograph 25, Section 12, 1975).", "An index that is measured with visible or near-infrared light lies above its long-wavelength limit, and the more so the nearer the light is to the gap.", "Measured: refractive index 1.5504 (single crystal, at 589 nm, in the basal plane).", "Measured: refractive index 1.495 (antarcticite, single crystal, at 589 nm, along c)."], "ground_state": {"method": "r²SCAN+rVV10", "program": "dft", "energy_above_hull_meV_per_atom": 0, "magnetic_order": "none"}, "run_times": {"this_property": ["HSE06 single point (21 atoms, 16 k-points): 13 s on 16 vCPUs (AMD EPYC).", "HSE06 DFPT permittivity and Born charges with their ground state (21 atoms, 16 k-points, further k-points of its own for the field's response): 41 s on 16 vCPUs (AMD EPYC).", "Together these used 14 vCPU-minutes."]}}